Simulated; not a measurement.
{"formula": "Ca2Ge", "space_group": "Fm-3m", "property": "orbital make-up of the electronic states", "method": {"name": "r²SCAN, with Löwdin's projections of the states", "program": "our DFT code", "known_error": "In our tests on 61 crystals, our DFT code and VASP agreed within 0.05 eV on a centre and 1 point on a share nine times in ten, but another choice of orbitals often changes a share by 10 to 60% of itself, and typically moves a centre by 0.1 eV, or by 0.3 for an early metal's d and 0.7 for a metal's p."}, "notes": ["Our DFT code projects the states on free atoms' orbitals, made orthogonal by Löwdin's method, and our own script averages over energy, so counts and shares are approximate.", "A shell's centre is the mean energy of the middle 80% of its filled states, over all its element's atoms, and its marks are the means around their 10% and 90% points. Its count includes its share of the bonds, so a formally empty shell has one too.", "Energies are from the valence-band top, and states are counted down to −17 eV. A shell may have gaps between its marks, so its centre is a mean and needn't be a level. Weight in a distant band can pull a mark far out, and the centre too.", "The shares of the highest filled and the lowest empty state are means over any states that are degenerate with them. Those within 0.3 eV can differ, since a flatter band nearby can outweigh that state.", "The rest of the states lies in shells that aren't named, such as most elements' outer s, or in no orbital, as between the atoms. Most metals' empty p shells aren't projected on, so their neighbours' counts and shares take in part of that weight.", "The empty d shell of Ca is projected on for the shares, and not for the counts.", "The d shell of Ca is wide enough to take in part of the neighbours' states, so its weight in the filled states can be too high."], "structure": {"cell": {"a": 7.172}, "sites": [["Ca", "8c", 0.25, 0.25, 0.25], ["Ge", "4a", 0, 0, 0]], "relaxed_in": "r²SCAN", "starting_structure": "a calculated one from the Materials Project"}, "values": {"filled_shells": {"Ge 4s": {"electrons_per_atom": 1.7, "centre_eV": -6.91, "lower_mark_eV": -7.2, "upper_mark_eV": -6.0}, "Ge 4p": {"electrons_per_atom": 4.6, "centre_eV": -0.56, "lower_mark_eV": -1.6, "upper_mark_eV": -0.1}}, "shares_within_0.3_eV_of_the_valence_band_top_percent": {"Ge 4p": 70, "Ca 3d": 26, "the rest": 4}, "shares_within_0.3_eV_of_the_conduction_band_bottom_percent": {"Ca 3d": 71, "Ge 4s": 3, "Ge 4p": 3, "the rest": 23}, "shares_of_the_highest_filled_state_percent": {"Ge 4p": 79, "Ca 3d": 17, "the rest": 4}, "shares_of_the_lowest_empty_state_percent": {"Ca 3d": 66, "Ge 4s": 5, "the rest": 28}}, "ground_state": {"method": "r²SCAN", "program": "our DFT code", "energy_above_hull_meV_per_atom": 0, "magnetic_order": "none"}, "notes_on_the_results": {"notes": ["The remaining notes are on the crystal's structure and ground state.", "At its size, the gap in r²SCAN is typically 20 to 40% too narrow, by our tests, and can be under half the real one."]}, "run_times": {"this_property": ["Our DFT code, r²SCAN single point with density of states, 2 runs (3 atoms, 7×7×7 k-mesh, 14×14×14 k-mesh for the density of states): 8 s each on 4 vCPUs (AMD EPYC).", "Of these, the runs added for the analysis of the shells (methods run: r²SCAN) used 32 vCPU-seconds.", "Of these, the runs added for the analysis of the band edges (methods run: r²SCAN) used 32 vCPU-seconds.", "A calculation may also rest on runs that weren't added for it."]}}